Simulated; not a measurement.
{"title": "Selective deposition: binding and first reactions of MoO₂(acac)₂ [bis(acetylacetonato)dioxomolybdenum] on amorphous Si₃N₄ with 4.3 NH₂ and 4.3 NH per nm²", "notation": "A star marks what is bound to the surface. acac is acetylacetonato.", "series": [{"series": "Selective deposition: MoO₂(acac)₂ [bis(acetylacetonato)dioxomolybdenum] on each surface", "what_changes": "the surface"}, {"series": "Selective deposition: each precursor on amorphous Si₃N₄ with 4.3 NH₂ and 4.3 NH per nm²", "what_changes": "the precursor"}], "method": {"slab": "The slab was cut from a glass that learned NEP potentials quenched from the melt, and that r²SCAN+rVV10 relaxed to zero stress. Its lower part is held, and the cut bonds there are capped with H. The learned PET-MAD-S 1.6 annealed both the glass and the slab's top, and r²SCAN+rVV10 then chose among several forms. The cell holds 2 copies of that patch, and the counts and areas in its description are for one. For this record DFT relaxed all but the 78 held atoms of the slab's 210 (Si₆₂N₉₂H₅₆), in a periodic cell of 14.85 by 15.68 Å at 91° (2.33 nm²) that is 32.5 Å high.", "dft": "Plane-wave PAW DFT, with a cutoff of 540 eV (around which the plane waves fade out), the Γ point alone, Gaussian smearing of 0.01 eV and a dipole correction. Each gas is one molecule in a box, at the same cutoff. Structures were converged on r²SCAN+rVV10's own forces, to 0.03 eV/Å unless a doubt says otherwise, by our optimiser, in which a learned potential only chooses the next point. Each energy is then a single point with a search for lower electronic states, magnetic ones included. The values in HSE06-D3(BJ), optB88-vdW, rev-vdW-DF2 and ωB97M-V are such single points on r²SCAN+rVV10's structures, and not those methods' own minima or saddles. ωB97M-V was run only where r²SCAN+rVV10 gives the slab a gap of over 1.2 eV in all the states concerned.", "search_for_poses": "Poses of the whole molecule were proposed by the learned potential PET-MAD-S 1.6.0 and another learned potential, from 240 starts and by brief heating. DFT relaxed 7 of the lowest. The bound state is the lowest that stayed whole, of those and of the reactions' own starts, and a lower one may exist.", "search_for_reactions": "The sorts of reaction were chosen by rule, from the molecule's groups and the face's sites. Each was searched with the potential PET-MAD (PET-MAD-S 1.6, learned from r²SCAN without spin), with D3(BJ) added, from many docked starts at a few sites of each kind and from the lowest poses, by climbing from half-made bonds and by driving them. A second search with a learned potential proposed further paths. DFT followed the likeliest paths of the likeliest sorts, going by their tops and by how firmly their products are held. A product is its own path's, and a lower one may lie at another site. A saddle has a negative curvature in DFT, and was followed down on both sides. No barrier was searched for between the gas, the bound state and a path's own start, unless its outcome or doubts say so. A lower path, or another reaction altogether, may exist.", "warnings": "The optimiser's points go through the program's interface for dynamics, which can warn of a trajectory's energy whenever the search jumps to an unrelated structure. A real change of electronic state at a given structure shows against its single point, and is then listed as a doubt.", "states": "All of these are r²SCAN+rVV10's, unless a key names another method. An atom's number is its place in the cell, and a bonded neighbour is any atom within about 1.3 times the sum of the covalent radii, which at a saddle can be a mere contact. Energies count from the surface before the step, with any arriving gas far away. An imaginary wavenumber is from DFT's curvature along a direction that the optimiser's model gave, so its size is a lower limit. A slab's gap and edges are those of the whole thin slab at its k-points, surface states and underside included, so they aren't the material's own. Where a molecule has no bound empty level, its LUMO is a state of its box. The dipole is the whole cell's, and is positive where its positive end is on top. Lists of vibrations hold the other atoms still, and so can give a smaller imaginary one. Positions are those of the molecule and the atoms that hold it, with the vacuum along +z."}, "known_errors": ["This method's transition states missed our check against measurements: r²SCAN+rVV10 put 18 of 19, mostly of small molecules on silicon and metals, lower against the gas than experiments do, and was off by 0.38 eV on average (76% of their mean size, or 3.7 decades in a rate at 250 °C), and rev-vdW-DF2 by 0.30 eV (59%). A second check judged r²SCAN+rVV10's mean errors by pass marks that we fixed beforehand. Its measurements are mostly of small molecules, and its desorptions mostly of weakly bound ones, near 200 K. The 55 free-energy barriers to desorption from metals were 22% off, mostly too high, which passes, but is no better than guessing one value for all (rev-vdW-DF2 was 30% off, mostly too low, and misses). Without Au and Ag r²SCAN+rVV10's error is 32%, which would miss. The 31 on bare oxides and graphite were 18% off, which passes (rev-vdW-DF2 was 29% off, and misses). The 20 prefactors of desorption were 1.5 decades off, mostly too high, which only just passes, but is no better than guessing one value for all. The 16 free-energy barriers to a first reaction on metals were 26% off, mostly too low, which misses (rev-vdW-DF2 was 26% off, mostly too low, and misses). The 14 free-energy barriers to a layer's decomposition on metals were 51% off, mostly too high, which misses, and is no better than guessing one value for all (rev-vdW-DF2 was 50% off, and misses). The worst was four times too high, in a perfect layer that left its fragments no free site, and 3 more layers gave no value. The 10 chances that a precursor reacts at a collision were 4.2 decades off, too high in 8, which misses, and is no better than guessing one value for all (rev-vdW-DF2 was 4.0 decades off, too high in 8, and misses). About half of those references are our estimates from the dose that saturates a face, whereas the calculation is for its best site. The 12 chances that H₂ or CH₄ reacts at a collision with a metal were 1.6 decades off, too high in 12, which passes (rev-vdW-DF2 was 1.0 decades off, too high in 10, and passes). The 43 full layers' densities were 27% off, which misses. On metals the outcome was right for 42 of 43 molecules that react on heating, and 18 of 27 that leave whole, which misses. Another 5 of its slowest cases hadn't ended. No rate was checked for a precursor of Mo, Ru or Hf, on a native oxide, or for any precursor on a layer.", "In r²SCAN+rVV10, 39 bound states moved by 0.02 eV on average (1% of the binding), and by 0.2 eV at most. The tops of 34 fastest reactions moved by 0.11 eV (11% of the barrier): four were lower by 0.1 to 0.5 eV, and three were higher, the worst by 0.8 and 1.2 eV. Once a slower reaction's top fell by 0.5 eV, which made it the fastest. Both searches share their potentials and their rules for sites, so they can miss the same path.", "Outside the rates, energies are electronic ones, extrapolated to no smearing, with no zero-point, thermal or entropy terms and no spin–orbit coupling. They hold for this slab and coverage, and the slab's size wasn't varied for this case.", "The face is one ideal slab, without steps, defects or impurities other than any that its description names, and it carries one such molecule in each cell.", "These are calculated steps on ideal slabs, and no forecast of whether or where a film grows, even where the methods agree. A rule that we built on such steps called 22 of 50 published cases of selective deposition rightly (44%), where always saying “no selectivity” gets 25.", "The Si₃N₄ slab isn't in its lowest form. The values here count from the slab as it was prepared, unless they say otherwise."], "doubts": ["This is one patch of 1.2 nm² of one glass, whose sites differ from each other and from other patches'. Its top has tetrahedra that share an edge, which may be unusually reactive.", "Some of these results are doubtful; see the notes after them."], "binding": {"value": {"quantity": "adsorption energy, which is negative where it binds. With its sign turned it's the barrier to desorption, if none lies in the way of adsorption", "eV": {"r²SCAN+rVV10": -1.21, "HSE06-D3(BJ)": -1.36, "optB88-vdW": -1.36, "rev-vdW-DF2": -1.01}, "agreement": "The slab's 4 methods with dispersion agree on the sign, and span 0.35 eV, or 29% of r²SCAN+rVV10's value."}, "relaxed_poses_above_the_lowest_in_r²SCAN+rVV10_eV": "0.00, 0.00, 0.01, 0.06, 0.10, 0.14, 0.39. These are the relaxations' own energies, before any search for a lower magnetic state.", "held_by": "1 hydrogen bond between its O and the face's H", "shortest_distances_Å": {"its O to the face's H": 2.16}, "states": {"the surface alone": {"bonded_neighbours_Å": {"H201": "N199 1.01"}, "bader_charges_e": {"H201": 0.38}, "gap_eV": {"r²SCAN+rVV10": 3.77, "HSE06-D3(BJ)": 4.4}, "band_edges_from_the_vacuum_eV": {"r²SCAN+rVV10": {"highest_filled": -4.53, "lowest_empty": -0.76}, "HSE06-D3(BJ)": {"highest_filled": -5.15, "lowest_empty": -0.75}}, "dipole_e_Å": 0.96}, "the free molecule": {"bonded_neighbours_Å": {"Mo211": "O212 1.69, O213 1.69, O220 2.01, O234 2.01, O230 2.22, O216 2.22", "O212": "Mo211 1.69"}, "bader_charges_e": {"Mo211": 2.76, "O212": -0.8}, "homo_lumo_gap_eV": {"r²SCAN+rVV10": 3.36, "HSE06-D3(BJ)": 4.21}}, "the bound molecule": {"bonded_neighbours_Å": {"H201": "N199 1.02", "Mo211": "O213 1.70, O212 1.71, O234 1.98, O220 2.04, O216 2.15, O230 2.24", "O212": "Mo211 1.71"}, "bader_charges_e": {"H201": 0.42, "Mo211": 2.76, "O212": -0.85, "sum over the atoms from the gas": -0.04}, "gap_eV": {"r²SCAN+rVV10": 1.19, "HSE06-D3(BJ)": 2.15}, "dipole_e_Å": 1.5}}, "vibrations": {"method": "r²SCAN+rVV10, harmonic, with imaginary wavenumbers written as negative", "moving_atoms": "C10H15MoO6", "zero_point_energy_less_the_reactants_eV": 0.04, "wavenumbers_per_cm": [3380, 3206, 3194, 3142, 3142, 3135, 3134, 3103, 3089, 3081, 3072, 3035, 3025, 3009, 3005, 1632, 1610, 1559, 1549, 1488, 1476, 1473, 1471, 1463, 1459, 1454, 1446, 1410, 1405, 1382, 1380, 1377, 1373, 1302, 1282, 1208, 1207, 1204, 1052, 1050, 1047, 1043, 1040, 1032, 1029, 1028, 979, 965, 959, 957, 948, 937, 829, 793, 680, 672, 664, 659, 641, 574, 562, 549, 546, 459, 448, 424, 405, 379, 309, 295, 275, 268, 262, 253, 236, 228, 212, 191, 178, 166, 158, 155, 148, 137, 133, 102, 92, 81, 76, 64, 58, 46, 39, 34, 28, 20]}, "positions_Å": "N199 -0.82 10.40 14.01; H201 -0.83 9.40 14.22; Mo211 -0.61 7.12 16.28; O212 -0.90 7.27 14.61; O213 0.38 5.75 16.45; C214 -0.39 8.78 20.41; C215 -0.04 8.65 18.96; O216 -0.49 7.62 18.37; C217 0.75 9.62 18.33; C218 1.18 9.50 17.02; C219 2.16 10.47 16.45; O220 0.82 8.56 16.22; H221 -0.11 7.86 20.93; H222 -1.47 8.89 20.50; H223 0.10 9.63 20.88; H224 1.10 10.46 18.91; H225 1.90 10.73 15.42; H226 2.24 11.37 17.06; H227 3.14 9.99 16.40; C228 -3.80 10.31 16.17; C229 -3.16 8.97 16.34; O230 -1.92 8.92 16.51; C231 -4.00 7.83 16.36; C232 -3.56 6.56 16.65; C233 -4.50 5.41 16.81; O234 -2.31 6.23 16.80; H235 -4.57 10.27 15.39; H236 -4.30 10.60 17.11; H237 -3.05 11.06 15.93; H238 -5.06 7.97 16.21; H239 -5.54 5.73 16.75; H240 -4.29 4.67 16.03; H241 -4.31 4.93 17.77"}, "reactions": [{"sort": "exchange of its acac with the face's N–H", "equation": "N–H* + MoO₂(acac)₂ → N–MoO₂(acac)* + Hacac", "reacting_bonds": {"where_the_path's_search_began": "at an NH₂ bonded to one Si, with that group's own hydrogen", "bonds_to_form": ["H197–O234", "Mo211–N193"], "bonds_to_break": ["N193–H197"], "bonds_free_to_break_or_stay": ["Mo211–O230", "Mo211–O234"]}, "outcome": "Two saddles were found on the path. The product has a lower form, which DFT relaxed from another start, and the way to it wasn't calculated.", "doubts": ["Some of these results are doubtful; see the notes after them."], "values": [{"quantity": "barrier, from the bound molecule to the highest saddle", "eV": {"r²SCAN+rVV10": 0.72, "HSE06-D3(BJ)": 0.66, "optB88-vdW": 0.71, "rev-vdW-DF2": 0.68}, "agreement": "The slab's 4 methods with dispersion span 0.06 eV, or 8% of r²SCAN+rVV10's value."}, {"quantity": "energy of the highest saddle, from the reactants apart", "eV": {"r²SCAN+rVV10": -0.49, "HSE06-D3(BJ)": -0.7, "optB88-vdW": -0.65, "rev-vdW-DF2": -0.33, "ωB97M-V": -0.49}, "agreement": "The slab's 5 methods with dispersion agree on the sign, and span 0.37 eV, or 76% of r²SCAN+rVV10's value."}, {"quantity": "reaction energy with all the products on the surface, from the reactants apart", "eV": {"r²SCAN+rVV10": -0.83, "HSE06-D3(BJ)": -1.06, "optB88-vdW": -1.0, "rev-vdW-DF2": -0.67, "ωB97M-V": -0.88}, "agreement": "The slab's 5 methods with dispersion agree on the sign, and span 0.39 eV, or 47% of r²SCAN+rVV10's value."}, {"quantity": "reaction energy with the by-product in the gas, from the reactants apart", "eV": {"r²SCAN+rVV10": -0.03, "HSE06-D3(BJ)": -0.38, "optB88-vdW": -0.16, "rev-vdW-DF2": -0.05, "ωB97M-V": -0.02}, "agreement": "The slab's 5 methods with dispersion agree on the sign, and span 0.36 eV."}, {"quantity": "the same, with the product in its settled form", "eV": {"r²SCAN+rVV10": -0.21, "HSE06-D3(BJ)": -0.59, "optB88-vdW": -0.33, "rev-vdW-DF2": -0.21, "ωB97M-V": -0.25}, "agreement": "The slab's 5 methods with dispersion agree on the sign, and span 0.38 eV, or 181% of r²SCAN+rVV10's value."}, {"quantity": "desorption energy of the by-product, which includes the surface's relaxation afterwards, with no barrier searched for", "eV": {"r²SCAN+rVV10": 0.81, "HSE06-D3(BJ)": 0.69, "optB88-vdW": 0.84, "rev-vdW-DF2": 0.62, "ωB97M-V": 0.86}, "agreement": "The slab's 5 methods with dispersion agree on the sign, and span 0.24 eV, or 30% of r²SCAN+rVV10's value."}], "notes": ["HSE06-D3(BJ)'s values are less sure, since the program warned of saddle 1 (dispersion reference change)."], "states": [{"state": "the path's start", "is": "a minimum", "energy_eV": -0.75, "lengths_Å": {"H197–O234": 1.97, "Mo211–N193": 2.29, "N193–H197": 1.02, "Mo211–O230": 2.25, "Mo211–O234": 2.18}, "bonded_neighbours_Å": {"N193": "H197 1.02, H195 1.02, Si125 1.81, Mo211 2.29", "H197": "N193 1.02", "Mo211": "O212 1.69, O213 1.71, O216 2.14, O234 2.18, O220 2.24, O230 2.25, N193 2.29", "O230": "C229 1.26, Mo211 2.25", "O234": "C232 1.28, Mo211 2.18"}, "bader_charges_e": {"N193": -1.49, "H197": 0.42, "Mo211": 2.73, "O230": -1.2, "O234": -1.22, "sum over the atoms from the gas": -0.22}, "gap_eV": {"r²SCAN+rVV10": 1.74, "HSE06-D3(BJ)": 2.73}, "dipole_e_Å": 1.19}, {"state": "saddle 1", "is": "a saddle", "energy_eV": -0.52, "lengths_Å": {"H197–O234": 2.65, "Mo211–N193": 2.24, "N193–H197": 1.03, "Mo211–O230": 2.16, "Mo211–O234": 2.68}, "angles_deg": {"N193–H197–O234": 74, "Mo211–O234–H197": 60, "H197–N193–Mo211": 103, "O230–Mo211–N193": 106, "O234–Mo211–N193": 62}, "imaginary_wavenumber_per_cm": 45, "bonded_neighbours_Å": {"N193": "H195 1.02, H197 1.03, Si125 1.82, Mo211 2.24", "H197": "N193 1.03", "Mo211": "O212 1.68, O213 1.70, O220 2.10, O230 2.16, O216 2.27, N193 2.24", "O230": "C229 1.28, Mo211 2.16", "O234": "C232 1.25"}, "bader_charges_e": {"N193": -1.5, "H197": 0.41, "Mo211": 2.72, "O230": -1.24, "O234": -1.22}, "gap_eV": {"r²SCAN+rVV10": 1.3, "HSE06-D3(BJ)": 2.3}, "dipole_e_Å": 1.04}, {"state": "intermediate 1", "is": "a minimum", "energy_eV": -1.11, "lengths_Å": {"H197–O234": 2.98, "Mo211–N193": 2.2, "N193–H197": 1.03, "Mo211–O230": 2.04, "Mo211–O234": 4.02}, "bonded_neighbours_Å": {"N193": "H195 1.03, H197 1.03, Si125 1.83, Mo211 2.20", "H197": "N193 1.03", "Mo211": "O212 1.69, O213 1.71, O220 2.03, O230 2.04, O216 2.28, N193 2.20", "O230": "C229 1.29, Mo211 2.04", "O234": "C232 1.24"}, "bader_charges_e": {"N193": -1.52, "H197": 0.42, "Mo211": 2.73, "O230": -1.23, "O234": -1.22}, "gap_eV": {"r²SCAN+rVV10": 1.39, "HSE06-D3(BJ)": 2.37}, "dipole_e_Å": 1.24}, {"state": "intermediate 2", "is": "a minimum", "energy_eV": -1.05, "lengths_Å": {"H197–O234": 2.19, "Mo211–N193": 2.21, "N193–H197": 1.02, "Mo211–O230": 2.03, "Mo211–O234": 4.07}}, {"state": "saddle 2", "is": "a saddle", "energy_eV": -0.49, "lengths_Å": {"H197–O234": 1.1, "Mo211–N193": 2.06, "N193–H197": 1.5, "Mo211–O230": 2.14, "Mo211–O234": 3.79}, "angles_deg": {"N193–H197–O234": 160, "Mo211–O234–H197": 25, "H197–N193–Mo211": 104, "O230–Mo211–N193": 84, "O234–Mo211–N193": 39}, "imaginary_wavenumber_per_cm": 354, "bonded_neighbours_Å": {"N193": "H195 1.03, Si125 1.79, Mo211 2.06", "H197": "O234 1.10", "Mo211": "O212 1.69, O213 1.71, O220 2.12, O230 2.14, O216 2.20, N193 2.06", "O230": "C229 1.26, Mo211 2.14", "O234": "H197 1.10, C232 1.29"}, "bader_charges_e": {"N193": -1.64, "H197": 0.61, "Mo211": 2.73, "O230": -1.25, "O234": -1.21}, "gap_eV": {"r²SCAN+rVV10": 1.53, "HSE06-D3(BJ)": 2.5}, "dipole_e_Å": 1.46}, {"state": "the path's end", "is": "a minimum", "energy_eV": -0.83, "lengths_Å": {"H197–O234": 1.01, "Mo211–N193": 1.95, "N193–H197": 2.95, "Mo211–O230": 2.41, "Mo211–O234": 4.15}, "bonded_neighbours_Å": {"N193": "H195 1.02, Si125 1.76, Mo211 1.95", "H197": "O234 1.01", "Mo211": "O212 1.70, O213 1.71, O220 2.16, O216 2.16, O230 2.41, N193 1.95", "O230": "C229 1.26, Mo211 2.41", "O234": "H197 1.01, C232 1.32"}, "bader_charges_e": {"N193": -1.58, "H197": 0.64, "Mo211": 2.68, "O230": -1.23, "O234": -1.2}, "gap_eV": {"r²SCAN+rVV10": 1.6, "HSE06-D3(BJ)": 2.56}, "dipole_e_Å": 1.49}, {"state": "the surface after the step", "is": "a minimum", "lengths_Å": {"Mo211–N193": 1.94}, "bonded_neighbours_Å": {"N193": "H195 1.02, Si125 1.77, Mo211 1.94", "Mo211": "O212 1.70, O213 1.71, O216 2.05, O220 2.20, N193 1.94"}, "bader_charges_e": {"N193": -1.56, "Mo211": 2.64}, "gap_eV": {"r²SCAN+rVV10": 1.71, "HSE06-D3(BJ)": 2.66}, "band_edges_from_the_vacuum_eV": {"r²SCAN+rVV10": {"highest_filled": -4.36, "lowest_empty": -2.65}, "HSE06-D3(BJ)": {"highest_filled": -4.97, "lowest_empty": -2.31}}, "dipole_e_Å": 1.14}, {"state": "the leaving gas", "is": "a molecule of C₅H₈O₂", "lengths_Å": {"H197–O234": 1.04}, "bonded_neighbours_Å": {"H197": "O234 1.04", "O230": "C229 1.25", "O234": "H197 1.04, C232 1.31"}, "bader_charges_e": {"H197": 0.64, "O230": -1.2, "O234": -1.2}, "homo_lumo_gap_eV": {"r²SCAN+rVV10": 4.03, "HSE06-D3(BJ)": 4.89}}, {"state": "the settled product", "bonded_neighbours_Å": {"N193": "H195 1.02, Si125 1.76, Mo211 1.93", "Mo211": "O213 1.70, O212 1.70, O220 2.05, O216 2.18, N193 1.93"}, "bader_charges_e": {"N193": -1.58, "Mo211": 2.65}, "gap_eV": {"r²SCAN+rVV10": 1.78, "HSE06-D3(BJ)": 2.8}, "dipole_e_Å": 0.93}], "vibrations_at_its_top": {"method": "r²SCAN+rVV10, harmonic, with imaginary wavenumbers written as negative", "moving_atoms": "C10H18MoNO6", "zero_point_energy_less_the_reactants_eV": -0.05, "wavenumbers_per_cm": [3385, 3384, 3300, 3203, 3195, 3143, 3138, 3138, 3135, 3100, 3098, 3096, 3081, 3032, 3030, 3027, 3017, 1774, 1626, 1597, 1559, 1533, 1506, 1481, 1472, 1471, 1463, 1460, 1457, 1454, 1450, 1415, 1378, 1374, 1372, 1368, 1343, 1297, 1282, 1212, 1210, 1189, 1107, 1081, 1074, 1045, 1041, 1041, 1034, 1034, 1023, 1022, 1006, 985, 962, 959, 952, 943, 938, 792, 791, 714, 691, 673, 664, 661, 658, 650, 637, 562, 556, 545, 510, 458, 426, 419, 393, 382, 369, 315, 286, 273, 261, 240, 230, 225, 200, 191, 172, 167, 164, 149, 133, 119, 113, 99, 98, 92, 83, 73, 71, 70, 59, 50, 45, 36, 20, -360]}, "positions_Å": {"saddle 2": "Si125 12.72 4.02 12.44; N193 12.12 4.70 13.99; H195 11.27 5.19 13.67; H197 11.27 3.88 14.91; Mo211 12.95 6.14 15.20; O212 11.64 7.19 15.30; O213 14.05 6.91 14.16; C214 16.67 3.82 16.26; C215 15.66 4.92 16.36; O216 14.56 4.73 15.76; C217 15.94 6.06 17.12; C218 15.02 7.08 17.35; C219 15.37 8.23 18.25; O220 13.84 7.13 16.86; H221 16.75 3.47 15.23; H222 16.33 2.96 16.85; H223 17.65 4.13 16.63; H224 16.91 6.14 17.58; H225 14.60 8.35 19.00; H226 16.34 8.10 18.72; H227 15.39 9.14 17.65; C228 13.06 4.17 18.77; C229 12.16 4.01 17.58; O230 12.08 4.98 16.78; C231 11.38 2.85 17.43; C232 10.46 2.67 16.40; C233 9.38 1.65 16.54; O234 10.40 3.35 15.31; H235 12.79 5.08 19.31; H236 13.01 3.32 19.45; H237 14.08 4.30 18.42; H238 11.38 2.13 18.24; H239 9.57 0.96 17.36; H240 8.44 2.17 16.74; H241 9.27 1.11 15.60", "the surface after the step": "Si125 12.73 3.98 12.38; N193 12.22 4.52 13.98; H195 11.28 4.21 14.23; Mo211 12.90 5.89 15.18; O212 11.43 6.36 15.86; O213 13.59 7.05 14.13; C214 16.46 3.69 16.40; C215 15.50 4.82 16.51; O216 14.37 4.64 15.88; C217 15.80 5.96 17.22; C218 14.88 7.00 17.41; C219 15.20 8.14 18.32; O220 13.75 7.03 16.85; H221 16.60 3.40 15.36; H222 16.05 2.81 16.90; H223 17.42 3.94 16.85; H224 16.77 6.02 17.71; H225 14.49 8.14 19.15; H226 16.22 8.09 18.71; H227 15.06 9.08 17.79"}, "notes_on_the_results": {"doubts": ["Another proposed path, which might be lower, came to nothing in DFT. The path has a hump, at which no saddle was found."]}}, {"sort": "addition of the face's N–H to its oxo ligand", "equation": "N–H* + MoO₂(acac)₂ → N–MoO(OH)(acac)₂*", "reacting_bonds": {"where_the_path's_search_began": "at an NH₂ bonded to one Si, with the proton of a neighbour, an NH₂ bonded to one Si", "bonds_to_form": ["H207–O213", "Mo211–N193"], "bonds_to_break": ["N205–H207"], "pairs_that_the_search_drew_together": ["H197–N205"], "bonds_free_to_break_or_stay": ["N193–H197"]}, "outcome": "One saddle was found on the path. At the path's start a proton had already moved. Driven back in DFT, that crossed a saddle at about -0.36 eV in r²SCAN+rVV10, which isn't clearly above the rest of the path. The product has a lower form, which a learned potential found and DFT relaxed, and the way to it wasn't calculated. The reaction energy is that form's.", "values": [{"quantity": "barrier, from the bound molecule to the highest saddle", "eV": {"r²SCAN+rVV10": 0.88, "HSE06-D3(BJ)": 1.13, "optB88-vdW": 0.92, "rev-vdW-DF2": 0.85}, "agreement": "The slab's 4 methods with dispersion span 0.28 eV, or 32% of r²SCAN+rVV10's value."}, {"quantity": "energy of the highest saddle, from the reactants apart", "eV": {"r²SCAN+rVV10": -0.32, "HSE06-D3(BJ)": -0.23, "optB88-vdW": -0.45, "rev-vdW-DF2": -0.16, "ωB97M-V": -0.05}, "agreement": "The slab's 5 methods with dispersion agree on the sign, and span 0.40 eV, or 125% of r²SCAN+rVV10's value."}, {"quantity": "reaction energy with all the products on the surface, from the reactants apart", "eV": {"r²SCAN+rVV10": -0.7, "HSE06-D3(BJ)": -0.85, "optB88-vdW": -0.85, "rev-vdW-DF2": -0.57}, "agreement": "The slab's 4 methods with dispersion agree on the sign, and span 0.28 eV, or 40% of r²SCAN+rVV10's value."}], "notes": ["HSE06-D3(BJ)'s values are less sure, since the program warned of the path's start and the settled product (dispersion reference change)."], "states": [{"state": "the saddle", "is": "a saddle", "energy_eV": -0.32, "lengths_Å": {"H207–O213": 1.17, "Mo211–N193": 1.99, "N205–H207": 1.33, "H197–N205": 1.03, "N193–H197": 3.04}, "angles_deg": {"N205–H207–O213": 179, "H197–N193–Mo211": 102}, "imaginary_wavenumber_per_cm": 603, "bonded_neighbours_Å": {"N193": "H195 1.01, Si125 1.73, Mo211 1.99", "H197": "N205 1.03", "N205": "H210 1.02, H197 1.03, H207 1.33, Si141 1.78", "H207": "O213 1.17, N205 1.33", "Mo211": "O212 1.69, O213 1.80, O216 2.17, O230 2.18, O234 2.21, O220 2.41, N193 1.99", "O213": "H207 1.17, Mo211 1.80"}, "bader_charges_e": {"N193": -1.57, "H197": 0.45, "N205": -1.5, "H207": 0.59, "Mo211": 2.73, "O213": -1.03, "sum over the atoms from the gas": -0.44}, "gap_eV": {"r²SCAN+rVV10": 2.02, "HSE06-D3(BJ)": 2.94}, "dipole_e_Å": 0.83, "other_bonds_since_the_reactants": "Mo211–O220 parted"}, {"state": "the settled product", "bonded_neighbours_Å": {"N193": "H195 1.03, Si125 1.76, Mo211 1.91", "H197": "N205 1.01", "N205": "H210 1.01, H197 1.01, Si141 1.75", "H207": "O213 1.03", "Mo211": "O212 1.70, O213 1.85, O230 2.00, O220 2.11, O216 2.24, N193 1.91", "O213": "H207 1.03, Mo211 1.85"}, "bader_charges_e": {"N193": -1.58, "H197": 0.39, "N205": -1.52, "H207": 0.62, "Mo211": 2.75, "O213": -1.09}, "gap_eV": {"r²SCAN+rVV10": 1.15, "HSE06-D3(BJ)": 2.04}, "dipole_e_Å": 1.42}]}], "rates": {"about": "Rates are by transition-state theory, from each named method's energies on r²SCAN+rVV10's structures, with a value for each temperature. The spread is the range of the methods' logarithms. rev-vdW-DF2 and optB88-vdW are close kin, so their agreement shows little. Gases are ideal, with their translation, rigid rotation, symmetry number and spin. Calculated vibrations are r²SCAN+rVV10's harmonic ones, of the whole molecule and of the surface's light atoms that it engages. A small imaginary one counts as real, and any under 50 cm⁻¹ is raised to that. Estimated vibrations come from a rule of ours, which turns a gas's rigid motions into soft vibrations and is fitted to calculated ones, so their prefactors are only typical ones. On 919 calculated states, most of them outside that fit, it misses the free energy's thermal part by 12% on average (about 13-fold in a rate at 280 °C), and by far more with bulky ligands, so it's shifted to match a like calculated state where there is one. Every site is taken to cover 0.2 nm², to match the calculated one, to ignore its neighbours and to trap each molecule that strikes it while it's empty. Desorption follows from that by detailed balance. “At once” marks a constant over kT/h, about 10¹³ s⁻¹, where this theory fails and no spread is given. A reaction's rate is how fast an unreacted site is converted for good, if that were its only reaction. A product can fall back until its by-product leaves, or until a further step uses it up, which is assumed to take a second. Only the time that a site spends unreacted is counted, so a rate can exceed that step's. The rate includes the wait for a molecule, so it can't exceed the collisions, and methods that all reach that limit may still differ on the barrier. Tunnelling, other conformers and a weakly bound molecule's free gliding are left out, so the spread isn't the whole error. These are single steps on an ideal face, and not rates of growth.", "celsius": [150, 250, 350, 450], "gas_pressure_Pa": 10, "log10_collisions_with_a_site_per_second": [4.2, 4.1, 4.1, 4.0], "the_whole_molecule": {"vibrations": "calculated", "entropy_of_adsorption_J_per_mol_K_at_250_C_and_1_bar": -222, "desorption": {"log10_prefactor_per_second_at_250_C": 19.5, "arrhenius_activation_energy_eV_at_250_C": {"r²SCAN+rVV10": 1.1, "rev-vdW-DF2": 0.91, "optB88-vdW": 1.26, "HSE06-D3(BJ)": 1.26}, "log10_rate_constant_per_second": {"r²SCAN+rVV10": [6.3, 8.9, 10.6, 11.8], "rev-vdW-DF2": [8.6, 10.7, 12.1, 13.1], "optB88-vdW": [4.5, 7.4, 9.3, 10.7], "HSE06-D3(BJ)": [4.5, 7.4, 9.3, 10.7], "spread": [4.1, 3.3, 2.8, 2.4]}}, "log10_share_of_sites_taken_if_it_did_not_react": {"r²SCAN+rVV10": [-2.2, -4.8, -6.5, -7.7], "rev-vdW-DF2": [-4.5, -6.6, -8.1, -9.1], "optB88-vdW": [-0.5, -3.3, -5.2, -6.7], "HSE06-D3(BJ)": [-0.5, -3.3, -5.2, -6.6], "spread": [4.0, 3.3, 2.9, 2.5]}}, "reactions": [{"equation": "N–H* + MoO₂(acac)₂ → N–MoO₂(acac)* + Hacac", "vibrations": "calculated", "over_its_transition_state_from_the_bound_molecule": {"log10_prefactor_per_second_at_250_C": 12.6, "arrhenius_activation_energy_eV_at_250_C": {"r²SCAN+rVV10": 0.62, "rev-vdW-DF2": 0.58, "optB88-vdW": 0.61, "HSE06-D3(BJ)": 0.56}, "log10_rate_constant_per_second": {"r²SCAN+rVV10": [5.2, 6.6, 7.6, 8.3], "rev-vdW-DF2": [5.6, 7.0, 7.9, 8.5], "optB88-vdW": [5.3, 6.7, 7.6, 8.3], "HSE06-D3(BJ)": [5.9, 7.2, 8.0, 8.7], "spread": [0.7, 0.6, 0.4, 0.4]}}, "log10_reverse_rate_constant_per_second": {"r²SCAN+rVV10": [9.4, 9.9, 10.3, 10.6], "rev-vdW-DF2": [9.4, 10.0, 10.4, 10.6], "optB88-vdW": [9.3, 9.9, 10.3, 10.6], "HSE06-D3(BJ)": [9.1, 9.7, 10.2, 10.5], "ωB97M-V": [8.8, 9.5, 10.0, 10.3], "spread": [0.6, 0.5, 0.4, 0.3]}, "desorption_of_its_by_product": {"log10_prefactor_per_second_at_250_C": 18.3, "arrhenius_activation_energy_eV_at_250_C": {"r²SCAN+rVV10": 0.68, "optB88-vdW": 0.71, "HSE06-D3(BJ)": 0.56, "ωB97M-V": 0.73}, "log10_rate_constant_per_second": {"r²SCAN+rVV10": [10.2, 11.8, 12.8, "at once"], "rev-vdW-DF2": [12.4, "at once", "at once", "at once"], "optB88-vdW": [9.8, 11.4, 12.5, "at once"], "HSE06-D3(BJ)": [11.6, 12.9, "at once", "at once"], "ωB97M-V": [9.6, 11.3, 12.4, 13.2], "spread": [2.8, null, null, null]}}, "log10_chance_that_a_colliding_molecule_reacts_before_it_leaves": {"r²SCAN+rVV10": [-1.2, -2.2, -3.0, -3.5], "rev-vdW-DF2": [-3.0, -3.8, -4.2, -4.6], "optB88-vdW": [-0.1, -0.8, -1.7, -2.4], "HSE06-D3(BJ)": [0.0, -0.4, -1.3, -2.0], "spread": [3.0, 3.4, 2.9, 2.6]}, "log10_rate_per_site_per_second_if_it_were_the_only_reaction": {"r²SCAN+rVV10": [3.0, 1.9, 1.1, 0.6], "rev-vdW-DF2": [1.2, 0.4, -0.2, -0.5], "optB88-vdW": [4.0, 3.3, 2.4, 1.7], "HSE06-D3(BJ)": [4.1, 3.7, 2.8, 2.0], "spread": [2.9, 3.3, 3.0, 2.5]}}, {"equation": "N–H* + MoO₂(acac)₂ → N–MoO(OH)(acac)₂*", "note": "By r²SCAN+rVV10 at 150 °C its product mostly falls back, so its rate rests on the assumed further step, and would be higher if that is quicker.", "vibrations": "calculated and estimated", "over_its_transition_state_from_the_bound_molecule": {"log10_prefactor_per_second_at_250_C": 12.6, "log10_rate_constant_per_second": {"r²SCAN+rVV10": [3.2, 5.0, 6.2, 7.1], "rev-vdW-DF2": [3.6, 5.3, 6.5, 7.3], "optB88-vdW": [2.9, 4.7, 6.0, 6.9], "HSE06-D3(BJ)": [0.3, 2.7, 4.3, 5.4], "spread": [3.3, 2.6, 2.2, 1.9]}}, "log10_rate_per_site_per_second_if_it_were_the_only_reaction": {"r²SCAN+rVV10": [-7.6, -9.3, -10.4, -11.1], "rev-vdW-DF2": [-9.3, -10.6, -11.5, -12.1], "optB88-vdW": [-6.0, -7.8, -9.2, -10.1], "HSE06-D3(BJ)": [-6.0, -7.8, -9.1, -10.1], "spread": [3.3, 2.8, 2.4, 2.0]}}]}, "notes_on_the_results": {"doubts": ["D3's coefficients for Mo switch near these structures, by a step of about 0.13 eV for each such atom, so HSE06-D3(BJ)'s values are less sure."]}, "run_times": ["placing of the adsorbate's starts, by geometry alone: 13 s on 4 vCPUs (Intel Xeon).", "relaxations with a learned potential, and not DFT, 2 runs (241 atoms): 2 to 59 s each on one shared H100.", "anneals by molecular dynamics, and relaxations with a learned potential, and not DFT, 3 runs (226 to 241 atoms): 32 to 88 s each on one shared H100.", "search for poses with the learned potential PET-MAD-S 1.6.0 and D3 (241 atoms): 4,232 s on 16 vCPUs (Intel Xeon).", "r²SCAN+rVV10 relaxation, with the learned potential PET-MAD choosing the steps, 16 runs (210 to 241 atoms): 68 to 383 s each on 16 vCPUs (AMD EPYC, Intel Xeon).", "r²SCAN+rVV10 single point, with a search for lower electronic states, 20 runs (210 to 241 atoms): 88 to 1,170 s each on 16 vCPUs (AMD EPYC, Intel Xeon).", "r²SCAN+rVV10 relaxation of a molecule in the DFT code, with the learned potential PET-MAD choosing the steps (31 atoms): 45 s on 16 vCPUs (AMD EPYC).", "r²SCAN+rVV10 single point of a molecule in the DFT code, with a search for lower electronic states (31 atoms): 78 s on 16 vCPUs (AMD EPYC).", "search for the step's paths with the learned potential PET-MAD and D3(BJ), 2 runs (241 atoms): 8,328 to 10,299 s each on 32 vCPUs (Intel Xeon).", "first guesses at the step's saddles with the learned potential PET-MAD and D3(BJ), 2 runs (241 atoms): 863 to 1,080 s each on 16 vCPUs (Intel Xeon).", "searches for saddles and their ends with a learned potential, and not DFT, 6 runs (241 atoms): 51 to 964 s each on one shared H100.", "turning groups about their bonds, with no energies, 2 runs: 5 s each on 4 vCPUs (Intel Xeon).", "checks of the proposed structures with the learned potential PET-MAD and D3(BJ), 2 runs (241 atoms): 1,003 to 1,833 s each on 8 vCPUs (AMD EPYC).", "r²SCAN+rVV10 search for saddles and their ends in the DFT code, with the learned potential PET-MAD choosing the steps, 2 runs (241 atoms): 1,688 to 3,727 s each on 32 vCPUs (AMD EPYC).", "r²SCAN+rVV10 search for saddles and their ends in the DFT code, with the learned potential PET-MAD choosing the steps, 4 runs (241 atoms): 1,624 to 6,132 s each on 16 vCPUs (AMD EPYC, Intel Xeon).", "r²SCAN+rVV10 relaxation of a molecule in the DFT code, with the learned potential PET-MAD choosing the steps (15 atoms): 160 s on 8 vCPUs (Intel Xeon).", "r²SCAN+rVV10 single point of a molecule in the DFT code, with a search for lower electronic states (15 atoms): 178 s on 8 vCPUs (Intel Xeon).", "rev-vdW-DF2 single point of a molecule in the DFT code, with a search for lower electronic states (31 atoms): 27 s on 16 vCPUs (AMD EPYC).", "optB88-vdW single point of a molecule in the DFT code, with a search for lower electronic states (31 atoms): 25 s on 16 vCPUs (AMD EPYC).", "HSE06-D3(BJ) single point of a molecule in the DFT code, with a search for lower electronic states (31 atoms): 61 s on 16 vCPUs (AMD EPYC).", "ωB97M-V single point of a molecule in the DFT code, with a search for lower electronic states (31 atoms): 420 s on 16 vCPUs (Intel Xeon).", "rev-vdW-DF2 single point of a molecule in the DFT code, with a search for lower electronic states (15 atoms): 73 s on 8 vCPUs (Intel Xeon).", "optB88-vdW single point of a molecule in the DFT code, with a search for lower electronic states (15 atoms): 73 s on 8 vCPUs (Intel Xeon).", "HSE06-D3(BJ) single point of a molecule in the DFT code, with a search for lower electronic states (15 atoms): 100 s on 8 vCPUs (Intel Xeon).", "ωB97M-V single point of a molecule in the DFT code, with a search for lower electronic states (15 atoms): 200 s on 8 vCPUs (Intel Xeon).", "rev-vdW-DF2 single point, with a search for lower electronic states, 4 runs (210 to 241 atoms): 103 to 192 s each on 16 vCPUs (AMD EPYC, Intel Xeon).", "optB88-vdW single point, with a search for lower electronic states, 4 runs (210 to 241 atoms): 90 to 163 s each on 16 vCPUs (AMD EPYC).", "HSE06-D3(BJ) single point, with a search for lower electronic states (210 atoms): 19 s on one H100.", "ωB97M-V single point, with a search for lower electronic states (210 atoms): 53 s on one H200.", "rev-vdW-DF2 single points on 6 structures in the DFT code, with a search for lower electronic states (241 atoms): 1,559 s on 16 vCPUs (Intel Xeon).", "optB88-vdW single points on 6 structures in the DFT code, with a search for lower electronic states (241 atoms): 591 s on 16 vCPUs (AMD EPYC).", "HSE06-D3(BJ) single points on 6 structures in the DFT code, with a search for lower electronic states (241 atoms): 3,745 s on 16 vCPUs (AMD EPYC).", "a run of the DFT code that needed more memory, 3 runs (226 to 241 atoms): 305 to 588 s each on 16 vCPUs (AMD EPYC).", "ωB97M-V single points on 6 structures in the DFT code, with a search for lower electronic states (241 atoms): 19,859 s on 32 vCPUs (Intel Xeon).", "HSE06-D3(BJ) single point, with a search for lower electronic states, 3 runs (226 to 241 atoms): 489 to 1,567 s each on 16 vCPUs (AMD EPYC, Intel Xeon).", "rev-vdW-DF2 single points on 3 structures in the DFT code, with a search for lower electronic states (241 atoms): 566 s on 16 vCPUs (Intel Xeon).", "optB88-vdW single points on 3 structures in the DFT code, with a search for lower electronic states (241 atoms): 277 s on 16 vCPUs (AMD EPYC).", "HSE06-D3(BJ) single points on 3 structures in the DFT code, with a search for lower electronic states (241 atoms): 2,285 s on 16 vCPUs (Intel Xeon).", "ωB97M-V single points on 3 structures in the DFT code, with a search for lower electronic states (241 atoms): 3,335 s on 32 vCPUs (AMD EPYC).", "r²SCAN+rVV10 force constants by finite differences in the DFT code, 22 runs (31 to 241 atoms): 111 to 2,637 s each on 16 vCPUs (AMD EPYC, Intel Xeon).", "r²SCAN+rVV10 force constants by finite differences in the DFT code (15 atoms): 915 s on 8 vCPUs (Intel Xeon).", "ωB97M-V single point, with a search for lower electronic states (226 atoms): 3,669 s on 32 vCPUs (Intel Xeon)."]}